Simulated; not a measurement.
{"formula": "NaTlSO4", "space_group": "P31c", "property": "band gap", "method": {"name": "HSE06, without phonons or spin–orbit coupling, but for the values that name the coupling", "program": "dft", "known_error": "In our tests on 56 compounds of Tl, Pb or Bi, HSE06 without spin–orbit coupling missed the measured gap by 0.5 eV on average, and was usually too wide."}, "notes": ["HSE06's band edges were sought on its k-mesh, at points where the ground state's bands lie at or near their edges, and where its own levels pointed to a narrower gap. So a place that symmetry doesn't fix is usually taken from those bands, and is only rough.", "The change that spin–orbit coupling makes to the gap is from HSE06 made self-consistent with it.", "In our tests on 16 gaps under 4 eV, HSE06 with the coupling was 0.2 eV narrower than measured on average, and it can be 1 eV narrower in an ionic crystal.", "Coordinates of k are in the reciprocal axes of the conventional cell."], "structure": {"cell": {"a": 5.42, "c": 9.541}, "sites": [["Na", "2b", "1/3", "2/3", 0], ["Tl", "2a", 0, 0, 0.2212], ["S", "2b", "1/3", "2/3", 0.3866], ["O", "2b", "1/3", "2/3", 0.2309], ["O", "6c", 0.0979, 0.3895, 0.4373]], "relaxed_in": "r²SCAN", "starting_structure": "a calculated one, made by putting other elements into a structure from the Materials Project or the Crystallography Open Database and relaxing it with the learned potential PET-OMat"}, "values": {"band_gap_eV": 5.62, "gap_type": "indirect", "valence_top_at": "near k = (0.64, −0.31, 0.08)", "conduction_bottom_at": "M", "least_direct_gap_eV": 5.66, "least_direct_gap_at": "M", "band_gap_with_spin_orbit_eV": 5.4, "least_direct_gap_with_spin_orbit_eV": 5.45}, "ground_state": {"method": "r²SCAN", "program": "dft", "energy_above_hull_meV_per_atom": 27, "band_gap_eV": 4.68, "band_gap_with_spin_orbit_eV": 4.45, "magnetic_order": "none"}, "run_times": {"this_property": ["HSE06 single point with band energies, 2 runs (14 atoms): 14 s (32 k-points, bands at 1 k-point) and 15 s (18 k-points, bands at 2 k-points) on 16 vCPUs (AMD EPYC).", "HSE06+SOC single point with band energies (14 atoms, 18 k-points, bands at 2 k-points): 3.8 min on 16 vCPUs (Intel Xeon).", "Together these used 69 vCPU-minutes."]}}